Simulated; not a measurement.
{"formula": "BaInSi", "space_group": "Imma", "property": "Bader charges", "method": {"name": "r²SCAN, with Bader's analysis of the density", "program": "our DFT code", "known_error": "In our tests on over 100 crystals, our DFT code's and VASP's mean charges of an element differed by 0.01 e in the median, and by about 0.3 e at most, in perchlorates, where our DFT code's match a calculation with all the electrons."}, "notes": ["A Bader charge is not an oxidation state: in a salt it's usually smaller, and in an alloy it also counts how the atoms share the space.", "Our own script averages the atoms' charges, and gives any maximum of the density on a bond between two like atoms of a non-metal or metalloid to those atoms.", "Electrons between the atoms, as in an electride, count as an atom's unless the density has a maximum there."], "values": {"mean_charges_e": {"Ba": 1.15, "In": -0.38, "Si": -0.77}, "mean_basin_volumes_Å3": {"Ba": 28.2, "In": 32.1, "Si": 26.6}}, "structure": {"cell": {"a": 4.092, "b": 5.27, "c": 16.13}, "sites": [["Ba", "4e", 0, 0.25, 0.1413], ["In", "4e", 0, 0.25, 0.5436], ["Si", "4e", 0, 0.25, 0.71]], "relaxed_in": "r²SCAN", "starting_structure": "a calculated one from the Alexandria database"}, "ground_state": {"method": "r²SCAN", "program": "our DFT code", "energy_above_hull_meV_per_atom": 53, "magnetic_order": "none"}, "run_times": {"this_property": ["Our DFT code, r²SCAN single point with Bader charges (6 atoms, 480 k-points): 14 s on 4 vCPUs (AMD EPYC)."]}}